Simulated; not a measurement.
{"formula": "Sr3VO6", "space_group": "Cmc2_1", "property": "a calculation that gave no result", "of": {"calculation": "the dielectric response"}, "method": {"name": "the dielectric response, for the crystal as relaxed in r²SCAN", "program": "dft"}, "notes": ["Perturbation theory here doesn't take r²SCAN with spin. So this calculation moves atoms for the vibrations and the Born charges, and takes the electronic permittivity from HSE06, or failing that from PBEsol. It also repeats the whole in PBEsol, for comparison.", "The remaining notes are on the crystal's structure and ground state.", "Where the moments lie on non-metals, the gap in r²SCAN can be far narrower than a hybrid functional's.", "r²SCAN can choose the wrong magnetic order, or give one to a crystal that really has none."], "caution": "The crystal's structure or ground state is in some doubt; see the notes after the results.", "structure": {"cell": {"a": 9.893, "b": 12.388, "c": 5.439}, "sites": [["Sr", "4a", 0, 0.1039, 0], ["Sr", "8b", 0.1938, 0.3912, 0.0339], ["V", "4a", 0, 0.3047, 0.5765], ["O", "4a", 0, 0.2939, 0.2601], ["O", "4a", 0, 0.4353, 0.6798], ["O", "8b", 0.1382, 0.2445, 0.7071], ["O", "8b", 0.1626, 0.0091, 0.2682]], "relaxed_in": "r²SCAN", "starting_structure": "a calculated one from the Alexandria database"}, "ground_state": {"method": "r²SCAN", "program": "dft", "energy_above_hull_meV_per_atom": 79, "magnetic_order": "antiferromagnetic"}, "notes_on_the_results": {"notes": ["It was stopped before it finished.", "The remaining notes are on the crystal's structure and ground state.", "In its magnetic order, a distortion strains the crystal by up to 0.4% and shifts atoms by up to 0.08 Å, which is averaged out in the structure that is given."]}, "run_times": {"this_calculation": ["r²SCAN finite-difference Γ-point phonons with their ground state, unfinished (40 atoms, 45 k-points, spin-polarised): 5.3 h on 16 vCPUs (AMD EPYC)."]}}